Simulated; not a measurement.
{"formula": "ScSbSe3", "space_group": "R3m", "property": "Seebeck coefficient against doping and temperature", "of": {"carriers": "electrons"}, "method": {"name": "Boltzmann equation at a constant relaxation time, on HSE06's bands with spin–orbit coupling, as our own script fitted them to its levels and r²SCAN's", "program": "The DFT code and BoltzTraP2 26.3.1", "known_error": "In our tests on 16 doped crystals with gaps under 1 eV in r²SCAN, it missed 66 measured coefficients by 20 μV/K in the median, and nine in ten by under 70. Our checks add no k-points between the lines that a note describes, so a value can occasionally be off by several times what they show, above all where many bands cross near an edge, as in a supercell."}, "notes": ["Each mass is that of one parabolic band with as many electrons and the same conductivity or Seebeck coefficient. Those are of the electrons alone, and count the undoped crystal's own among them.", "The values without an axis are for grains of all orientations side by side.", "While one sign of carrier conducts, the coefficient depends on how the relaxation time changes with energy, and not on its length. The second set of values has scattering in proportion to the density of states, which in doped crystals missed measurements by more, nearly always falling short, and sometimes had the wrong sign.", "Doping only moves the Fermi level in the static crystal's bands, which is crude at 10²¹ per cm³. Phonon drag and polarons are left out, and whether the crystal can be so doped or so heated isn't calculated.", "The remaining notes are on the crystal's structure and ground state.", "Without spin–orbit coupling, a narrow gap in r²SCAN+rVV10 of a compound of Sb, Te, Hg or Tl can be too wide as well as too narrow.", "With spin–orbit coupling a gap in r²SCAN+rVV10 is usually too narrow, so it needn't be nearer the real one than the gap without."], "caution": "Some of these results are doubtful; see the notes after them.", "structure": {"cell": {"a": 3.935, "c": 28.501}, "sites": [["Sc", "3a", 0, 0, 0], ["Sb", "3a", 0, 0, 0.2031], ["Se", "3a", 0, 0, 0.38], ["Se", "3a", 0, 0, 0.6077], ["Se", "3a", 0, 0, 0.8157]], "relaxed_in": "r²SCAN+rVV10", "starting_structure": "a calculated one, made by putting other elements into a structure from the Materials Project or the Crystallography Open Database and relaxing it with the learned potential PET-OMat"}, "values": {"net_doping_per_cm3": [1e+18, 1e+19, 1e+20, 1e+21], "seebeck_coefficient_microvolt_per_K": {"300 K": [-414, -220, -81, -52], "600 K": [-514, -319, -153, -92], "900 K": [-558, -400, -223, -123]}, "seebeck_coefficient_with_scattering_by_density_of_states_microvolt_per_K": {"300 K": [-385, -187, -28, 10], "600 K": [-453, -256, -82, 12], "900 K": [-472, -310, -127, -5]}, "seebeck_coefficient_by_axis_microvolt_per_K": {"a": {"300 K": [-420, -226, -88, -45], "600 K": [-524, -329, -159, -83], "900 K": [-574, -404, -224, -116]}, "c": {"300 K": [-391, -193, -23, -100], "600 K": [-460, -263, -96, -152], "900 K": [-443, -367, -219, -172]}}, "conductivity_over_relaxation_time_1e18_per_ohm_m_s": {"300 K": [0.048, 0.47, 4.1, 31], "600 K": [0.043, 0.42, 3.8, 30], "900 K": [0.039, 0.37, 3.5, 28]}, "conductivity_over_relaxation_time_by_axis_1e18_per_ohm_m_s": {"a": {"300 K": [0.057, 0.57, 5.5, 41], "600 K": [0.054, 0.54, 5.2, 39], "900 K": [0.052, 0.5, 4.8, 36]}, "c": {"300 K": [0.029, 0.28, 1.4, 12], "600 K": [0.019, 0.18, 1.1, 12], "900 K": [0.015, 0.13, 1.0, 11]}}, "undoped_seebeck_coefficient_microvolt_per_K": {"600 K": null, "900 K": 123}, "undoped_seebeck_coefficient_with_scattering_by_density_of_states_microvolt_per_K": {"600 K": null, "900 K": null}, "undoped_seebeck_coefficient_by_axis_microvolt_per_K": {"a": {"600 K": null, "900 K": null}, "c": {"600 K": 615, "900 K": 481}}, "undoped_conductivity_over_relaxation_time_1e18_per_ohm_m_s": {"600 K": 0.00029, "900 K": 0.012}, "undoped_conductivity_over_relaxation_time_by_axis_1e18_per_ohm_m_s": {"a": {"600 K": 0.00029, "900 K": 0.013}, "c": {"600 K": 0.00028, "900 K": 0.011}}, "undoped_carriers_of_each_sign_per_cm3": {"600 K": 3000000000000000.0, "900 K": 1.4e+17}, "fermi_level_above_the_conduction_band_bottom_eV": {"300 K": [-0.07, 0.0, 0.12, 0.4], "600 K": [-0.19, -0.07, 0.09, 0.38], "900 K": [-0.34, -0.16, 0.05, 0.34]}, "conductivity_mass_in_electron_masses": {"300 K": [0.59, 0.6, 0.68, 0.9], "600 K": [0.66, 0.67, 0.74, 0.94], "900 K": [0.75, 0.75, 0.8, 1.0]}, "seebeck_mass_in_electron_masses": {"300 K": [0.54, 0.53, 0.61, 1.8], "600 K": [0.59, 0.59, 0.68, 1.6], "900 K": [0.74, 0.75, 0.84, 1.5]}, "highest_power_factor_over_relaxation_time_1e10_W_per_m_K2_s": {"300 K": 8.5, "600 K": 25, "900 K": 42}, "doping_at_that_power_factor_per_cm3": {"300 K": 1e+21, "600 K": 1e+21, "900 K": 1e+21}, "seebeck_coefficient_at_that_power_factor_microvolt_per_K": {"300 K": -52, "600 K": -92, "900 K": -123}, "with_a_coefficient_of_at_least_100_microvolt_per_K": {"highest_power_factor_over_relaxation_time_1e10_W_per_m_K2_s": {"300 K": 2.6, "600 K": 14}, "doping_at_that_power_factor_per_cm3": {"300 K": 6e+19, "600 K": 4e+20}, "seebeck_coefficient_at_that_power_factor_microvolt_per_K": {"300 K": -100, "600 K": -100}}, "gap_of_these_bands_eV": 0.98}, "ground_state": {"method": "r²SCAN+rVV10", "program": "dft", "energy_above_hull_meV_per_atom": 41, "magnetic_order": "none"}, "notes_on_the_results": {"notes": ["The bands are r²SCAN's, corrected by a fit to HSE06's own levels at 44 k-points. Near the edges the fit misses a point that is left out of it by about 7 meV, on average.", "The bands have a gap of 0.98 eV, against a gap of 0.84 eV in r²SCAN with spin–orbit coupling.", "Within 0.3 eV of their bottom, the conduction bands have minima at a point near k = (0.03, 0.01, 1.49) (one valley, in one spin–orbit branch) and at Γ (one valley, in one spin–orbit branch, 0.22 eV higher). Here k is in the reciprocal axes of the conventional cell. Valleys with a barrier of under 15 meV between them count as one. Where the coupling parts the spins, a valley that is named for a point may lie beside it. Where two bands cross, the interpolation can make the crossing look like a valley.", "The sums count the calculated bands' states within 1.2 eV of the band edges, with BoltzTraP2's limit on the Fermi function's argument (fd._FD_XMAX) set to 60. For the second set, our script finds the mean squared velocity at each energy in bins of 0.005 meV, on up to eight randomly shifted k-meshes.", "BoltzTraP2 interpolated the bands from 877 k-points that symmetry leaves distinct, and misses further points near the edges by about 1 meV. The crystal's lattice planes lie up to 9.5 Å apart, so each k-point near a band edge was put on a line of 16 across the zone, at right angles to those planes. As a check, the sums were repeated with lines of half as many, and with a Fourier series that is smoother from one line to the next, each time with other random shifts. That changes the given tables of Seebeck coefficients and conductivities by 4% or less, with a coefficient's size taken as at least 86 μV/K and at most 500. Any that it changes by over 5%, or doesn't give, is null, as is an axis's coefficient wherever its conductivity is. So is any mass or power factor that rests on one, or itself changes by over 10%, or whose best doping isn't settled.", "The undoped crystal's own electrons and holes change the coefficient by 10 μV/K or more up to 10¹⁸ per cm³ at 900 K, and the second set's often at heavier doping and lower temperature too. Those values hang on the gap, and on giving electrons and holes the same relaxation time.", "The undoped values hang on the gap, and the coefficient above all on the assumption that electrons and holes have the same relaxation time. At 600 K they hold only for a perfect crystal, since a real one's defects can outnumber so few carriers. At 300 K so few carriers cross the gap that they aren't given.", "The highest power factor is sought among the dopings of 10¹⁷ to 10²¹ per cm³ that give the coefficient the carriers' own sign, and leave the Fermi level within 0.5 eV of the gap. At 300, 600 and 900 K it is still rising at one of those limits. At 300 and 600 K its coefficient is under 100 μV/K in size, so the carriers' own conduction of heat would leave a poor thermoelectric.", "The remaining notes are on the crystal's structure and ground state.", "Another structure of this formula, one from Alexandria in space group P2_1/m, lies 14 meV per atom below the crystal."]}, "run_times": {"this_property": ["r²SCAN single point, 2 runs (5 atoms): 6 s (100 k-points) and 7 s (392 k-points) on 4 vCPUs (AMD EPYC).", "r²SCAN single point with band energies, 4 runs (5 atoms, 100 k-points): from 7 s (bands at 60 k-points) to 9 s (bands at 19 k-points) on 4 vCPUs (AMD EPYC), summing to 31 s.", "r²SCAN+SOC single point with band energies, 7 runs (5 atoms, 100 k-points): from 15 s (bands at 48 k-points) to 56 s (bands at 175 k-points) on 16 vCPUs, summing to 4.5 min.", "r²SCAN+SOC single point with band energies, 2 runs (5 atoms, 100 k-points, bands at 8 k-points): 9 to 15 s each on 4 vCPUs (Intel Xeon).", "Gaussian-process model of a hybrid's correction to the bands, 3 runs: 1 to 2 s each on 4 vCPUs (Intel Xeon), summing to 4 s.", "HSE06+SOC single point with band energies, 2 runs (5 atoms, 49 k-points, light settings): 85 s (bands at 20 k-points) and 1.9 min (bands at 16 k-points) on 16 vCPUs (AMD EPYC).", "BoltzTraP2, band interpolation and Boltzmann transport, 3 runs (5 atoms, 12 bands): from 51 s to 1.7 min (both of those: 877 irreducible k-points) on 4 vCPUs (AMD EPYC), summing to 4.0 min.", "BoltzTraP2, band interpolation and search for valleys (5 atoms, 12 bands, 182 irreducible k-points): 14 s on 4 vCPUs (AMD EPYC).", "Together these used 2.4 vCPU-hours."]}}